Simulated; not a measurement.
{"conductor": "RhSi (MnP type)", "space_group": "Pnma (62)", "shape": "a free-standing (010) film", "atoms_in_the_bare_cut's_repeat": "Rh10Si10", "nominal_thickness_nm_at_r²SCAN's_lattice": 0.77, "series": ["The (010) films of RhSi (MnP type)", "Conductors' bare films of about 0.7 nm in thickness"], "about": "The ballistic conductance counts the channels that are open along the current, with the atoms at rest. It's the most that this perfect periodic structure could pass, with ideal contacts, and isn't a resistivity: a real line conducts far less once it's longer than a mean free path, and roughness can scatter its surface's states most.", "method": "Plane-wave PAW DFT in VASP, in r²SCAN, PBEsol, RPBE and PBEsol+SOC, at 450 eV, with the datasets Si and Rh_pv, about 15 Å of vacuum and no dipole correction. The structure is r²SCAN's, and in PBEsol and RPBE it's scaled evenly to that method's own bulk volume, without being relaxed again. PBEsol+SOC adds spin–orbit coupling to PBEsol's converged potential, without further self-consistency. The self-consistent run, which gives the work function, has a Gaussian smearing of 0.06 eV, and k-points that span 60 Å or more. In its fixed potential we took the bands and their slopes at 72 k-points in r²SCAN. Our own script then continued each level linearly across its cell of that mesh, found the chemical potential at 300 K, and averaged the number of open channels over the electrons' energies. The bulk's values are calculated likewise, along the same direction. The nominal thickness is that of a layer that holds the conductor's atoms at the bulk's mean volume for an atom. The excess energy is at 0 K, over as much of the bulk crystal as its atoms make. 1 fΩ m² is 10⁻¹⁵ Ω m², and one quantum is 77.5 µS.", "structure_found_by": "It's a flat cut through the crystal. It keeps r²SCAN's bulk lattice along its plane, in the shortest repeat. PBEsol relaxed all its atoms, both as cut and from a shaken start with no symmetry. The shaken one ended no lower, to within 7 meV, so r²SCAN then relaxed the other. Longer repeats and other packings weren't searched, so it needn't be the lowest form, and a real film might reconstruct or break up. r²SCAN's relaxation has 0.1 eV of smearing, and k-points that span 40 Å or more. With those it also tried a start with parallel moments and one with mixed signs. The cell is 0.022 eV lower with moments, so it was relaxed again with them, and the other methods start from those. Each method's final run also started from larger moments, whose state is taken, with no further relaxation, if it's over 3 meV lower. Another magnetic order may be lower still.", "tests": "Our sums gave free electrons' exact conductance within 1% in one, two and three dimensions, but they can miscount at a node or a small gap, usually upwards, unless the mesh there is very fine. Several metals' bulk conductances are within about 1% of those that a second code, our DFT code, gave by another method, and CoSi's and CuAl2's within 3%. A finer mesh moved most tested bulks' by at most about 1%. In seven films, of Cu, Ru, Mo, NiAl, MoP, CoSi and NbAs, a cutoff of 600 eV, 5 Å more vacuum, denser k-points or a finer mesh for the bands moved r²SCAN's conductance by at most 1.1%, its excess energy by 0.4% and its work function by 0.03 eV (0.7%). ", "lab_check": "The conductance hasn't been checked against measurements. The work functions missed our check, on 24 clean faces of ten elements, in films of 1.5 nm or more, against Derry, Kern and Worth's recommended values (as arXiv:1902.07811 quotes them). On average r²SCAN's were 0.28 eV (5.9%) off, PBEsol's 0.20 eV (4.2%) and RPBE's 0.41 eV (8.7%), mostly too low, where our mark was 5%. Their changes between faces were 38 to 43% off, against a mark of 35%, though about 89% had the right sign.", "doubts": ["Some of these results are doubtful; see the notes after them."], "results": {"r²SCAN": {"ballistic_conductance_along": {"[100]": {"in_quanta_of_2e2_over_h_per_nm_of_width": 2.61, "per_area_of_the_cross_section_per_fOhm_m2": 0.262, "the_bulk's_per_fOhm_m2": 0.117, "over_the_bulk's": 2.24, "quanta_with_the_chemical_potential_shifted_by_eV": {"-0.2": 3.23, "-0.1": 2.88, "+0.1": 3.62, "+0.2": 3.74}, "percent_in_the_up_spin": 33}, "[001]": {"in_quanta_of_2e2_over_h_per_nm_of_width": 2.37, "per_area_of_the_cross_section_per_fOhm_m2": 0.237, "the_bulk's_per_fOhm_m2": 0.239, "over_the_bulk's": 0.992, "quanta_with_the_chemical_potential_shifted_by_eV": {"-0.2": 2.75, "-0.1": 2.86, "+0.1": 3.05, "+0.2": 3.2}, "percent_in_the_up_spin": 48}}, "density_of_states_at_the_chemical_potential_per_eV_and_atom_of_the_conductor": 0.367, "the_bulk's_density_of_states": 0.266, "work_function_eV": 4.84, "excess_energy_eV_per_atom": 0.417, "excess_energy_per_nominal_surface_J_m2": 1.89, "moments_in_the_atoms'_spheres_muB": {"least": -0.01, "most": 0.2, "sum": 1.1}}, "PBEsol": {"lengths_scaled_by": 0.9957, "ballistic_conductance_along": {"[100]": {"in_quanta_of_2e2_over_h_per_nm_of_width": 3.21, "per_area_of_the_cross_section_per_fOhm_m2": 0.324, "the_bulk's_per_fOhm_m2": 0.119, "over_the_bulk's": 2.71, "quanta_with_the_chemical_potential_shifted_by_eV": {"-0.2": 3.42, "-0.1": 4.15, "+0.1": 2.97, "+0.2": 3.04}}, "[001]": {"in_quanta_of_2e2_over_h_per_nm_of_width": 2.99, "per_area_of_the_cross_section_per_fOhm_m2": 0.301, "the_bulk's_per_fOhm_m2": 0.24, "over_the_bulk's": 1.25, "quanta_with_the_chemical_potential_shifted_by_eV": {"-0.2": 2.34, "-0.1": 2.55, "+0.1": 3.82, "+0.2": 3.03}}}, "density_of_states_at_the_chemical_potential_per_eV_and_atom_of_the_conductor": 0.629, "the_bulk's_density_of_states": 0.284, "work_function_eV": 4.88, "excess_energy_eV_per_atom": 0.447, "excess_energy_per_nominal_surface_J_m2": 2.04, "moments_in_the_atoms'_spheres_muB": "none"}, "RPBE": {"lengths_scaled_by": 1.0105, "ballistic_conductance_along": {"[100]": {"in_quanta_of_2e2_over_h_per_nm_of_width": 3.08, "per_area_of_the_cross_section_per_fOhm_m2": 0.306, "the_bulk's_per_fOhm_m2": 0.116, "over_the_bulk's": 2.65, "quanta_with_the_chemical_potential_shifted_by_eV": {"-0.2": 3.13, "-0.1": 3.95, "+0.1": 3.12, "+0.2": 2.97}}, "[001]": {"in_quanta_of_2e2_over_h_per_nm_of_width": 3.02, "per_area_of_the_cross_section_per_fOhm_m2": 0.299, "the_bulk's_per_fOhm_m2": 0.227, "over_the_bulk's": 1.32, "quanta_with_the_chemical_potential_shifted_by_eV": {"-0.2": 2.15, "-0.1": 2.47, "+0.1": 3.84, "+0.2": 2.92}}}, "density_of_states_at_the_chemical_potential_per_eV_and_atom_of_the_conductor": 0.66, "the_bulk's_density_of_states": 0.3, "work_function_eV": 4.67, "excess_energy_eV_per_atom": 0.349, "excess_energy_per_nominal_surface_J_m2": 1.55, "moments_in_the_atoms'_spheres_muB": "none"}, "PBEsol+SOC": {"lengths_scaled_by": 0.9957, "ballistic_conductance_along": {"[100]": {"in_quanta_of_2e2_over_h_per_nm_of_width": 3.07, "per_area_of_the_cross_section_per_fOhm_m2": 0.309, "the_bulk's_per_fOhm_m2": 0.118, "over_the_bulk's": 2.62, "quanta_with_the_chemical_potential_shifted_by_eV": {"-0.2": 2.88, "-0.1": 3.62, "+0.1": 2.57, "+0.2": 2.94}}, "[001]": {"in_quanta_of_2e2_over_h_per_nm_of_width": 2.78, "per_area_of_the_cross_section_per_fOhm_m2": 0.28, "the_bulk's_per_fOhm_m2": 0.236, "over_the_bulk's": 1.19, "quanta_with_the_chemical_potential_shifted_by_eV": {"-0.2": 2.17, "-0.1": 2.25, "+0.1": 3.09, "+0.2": 2.84}}}, "density_of_states_at_the_chemical_potential_per_eV_and_atom_of_the_conductor": 0.667, "the_bulk's_density_of_states": 0.286}}, "agreement_on_the_conductance_per_area": {"[100]": {"range_across_methods_as_percent_of_their_mean": 20, "it_is": "above the bulk's in every method"}, "[001]": {"range_across_methods_as_percent_of_their_mean": 23, "it_is": "within 3% of the bulk's in at least one method"}}, "inside_the_film": {"about": "In r²SCAN. The shares of the conductance along [100] weigh each state by its projections on the atoms' spheres, which favour d orbitals.", "layers": 5, "spacings_of_the_top_layers_in_the_bulk_and_here_A": [[1.545, 1.373], [1.545, 1.582], [1.545, 1.582]], "percent_of_the_conductance_by_layer_from_the_top": [["Rh2Si2", 28.1], ["Rh2Si2", 13.3], ["Rh2Si2", 17.2], ["Rh2Si2", 13.3], ["Rh2Si2", 28.1]]}, "structure_in_r²SCAN": {"repeat_A": [[5.5466, 0.0, 0.0], [0.0, 6.3818, 0.0]], "currents'_directions": {"[100]": [1.0, 0.0, 0.0], "[001]": [0.0, -1.0, 0.0]}, "atoms_A": [["Rh", 5.607, -1.315, 7.68], ["Rh", 8.38, -1.876, 7.68], ["Si", 6.576, -3.427, 7.611], ["Si", 3.803, -6.145, 7.611], ["Rh", 5.502, -5.068, 9.001], ["Rh", 8.275, -4.505, 9.001], ["Si", 4.498, -2.837, 9.035], ["Si", 7.271, -0.354, 9.035], ["Rh", 5.575, -1.272, 10.6], ["Rh", 8.348, -1.919, 10.6], ["Si", 6.557, -3.554, 10.6], ["Si", 3.784, -6.019, 10.6], ["Rh", 5.502, -5.068, 12.199], ["Rh", 8.275, -4.505, 12.199], ["Si", 4.498, -2.837, 12.165], ["Si", 7.271, -0.354, 12.165], ["Rh", 5.607, -1.315, 13.52], ["Rh", 8.38, -1.876, 13.52], ["Si", 6.576, -3.427, 13.589], ["Si", 3.803, -6.145, 13.589]], "their_moments_muB": [0.19, 0.19, -0.01, -0.01, 0.0, 0.0, 0.0, 0.0, 0.17, 0.17, 0.0, 0.0, 0.0, 0.0, 0.0, 0.0, 0.19, 0.19, -0.01, -0.01]}, "notes_on_the_results": {"doubts": ["It has moments in r²SCAN, unlike the bulk in these runs. r²SCAN tends to overestimate a metal's moments, so they may be too large or spurious.", "The methods differ by over half on the largest moment, which is part of their spread."]}, "run_times": ["r²SCAN relaxation of a bulk crystal, in VASP, 2 runs (8 atoms): 137 to 360 s each on 16 vCPUs (AMD EPYC).", "r²SCAN bands of a bulk crystal, in VASP (8 atoms): 3,902 s on 32 vCPUs (AMD EPYC).", "PBEsol relaxation of a bulk crystal, in VASP, 2 runs (8 atoms): 53 to 428 s each on 16 vCPUs (AMD EPYC).", "PBEsol bands of a bulk crystal, in VASP (8 atoms): 1,360 s on 32 vCPUs (Intel Xeon).", "RPBE relaxation of a bulk crystal, in VASP, 2 runs (8 atoms): 86 to 319 s each on 16 vCPUs (AMD EPYC).", "RPBE bands of a bulk crystal, in VASP (8 atoms): 1,220 s on 32 vCPUs (AMD EPYC).", "PBEsol bands with spin–orbit coupling of a bulk crystal, in VASP (8 atoms): 7,324 s on 32 vCPUs (Intel Xeon).", "PBEsol relaxation of a film, in VASP, 2 runs (20 atoms): 362 to 1,048 s each on 32 vCPUs (AMD EPYC).", "r²SCAN relaxation of a film, in VASP, 2 runs (20 atoms): 762 to 1,062 s each on 32 vCPUs (AMD EPYC, Intel Xeon).", "r²SCAN single point of a film, in VASP, 3 runs (20 atoms): 554 to 1,613 s each on 32 vCPUs (AMD EPYC).", "r²SCAN bands of a film, in VASP (20 atoms): 4,529 s on 32 vCPUs (Intel Xeon).", "r²SCAN single point of a bulk crystal, in VASP (8 atoms): 298 s on 16 vCPUs (AMD EPYC).", "PBEsol bands of a film, in VASP (20 atoms): 1,599 s on 32 vCPUs (AMD EPYC).", "PBEsol single point of a film, in VASP (20 atoms): 413 s on 32 vCPUs (AMD EPYC).", "PBEsol single point of a bulk crystal, in VASP (8 atoms): 124 s on 16 vCPUs (AMD EPYC).", "RPBE bands of a film, in VASP (20 atoms): 1,420 s on 32 vCPUs (AMD EPYC).", "RPBE single point of a film, in VASP (20 atoms): 1,886 s on 32 vCPUs (AMD EPYC).", "RPBE single point of a bulk crystal, in VASP (8 atoms): 185 s on 16 vCPUs (AMD EPYC).", "PBEsol bands with spin–orbit coupling of a film, in VASP (20 atoms): 2,839 s on 32 vCPUs (AMD EPYC)."]}